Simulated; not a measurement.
{"formula": "CuMg3O4", "space_group": "Cmmm", "property": "altermagnetism and spin splitting", "method": {"name": "r²SCAN+U (U = 3 eV on Cu)", "program": "dft", "known_error": "Its classing of a given order agreed with a second analysis for all 137 antiferromagnets in our tests, so it is as sure as the calculated order and structure."}, "notes": ["These values belong to the calculated collinear order, which may well not be the real one, and another order would have others.", "The remaining notes are on the crystal's structure and ground state.", "In our tests on ten oxides and oxychlorides of divalent Cu, the gap in r²SCAN with a U missed measured ones by 0.4 eV on average, and was from 1.0 too narrow to 0.4 too wide.", "r²SCAN+U can choose the wrong magnetic order, or give one to a crystal that really has none."], "values": {"is_altermagnet": false, "largest_spin_moment_within_a_sphere_μB": 0.71}, "structure": {"cell": {"a": 6.064, "b": 8.175, "c": 3.021}, "sites": [["Cu", "2a", 0, 0, 0], ["Mg", "2b", 0.5, 0, 0], ["Mg", "4f", 0.25, 0.25, 0.5], ["O", "4h", 0.2665, 0, 0.5], ["O", "4i", 0, 0.2418, 0]], "relaxed_in": "r²SCAN+U (U = 3 eV on Cu)", "starting_structure": "a calculated one from the Alexandria database"}, "ground_state": {"method": "r²SCAN+U", "program": "dft", "energy_above_hull_meV_per_atom": 44, "magnetic_order": "antiferromagnetic"}, "notes_on_the_results": {"notes": ["In the calculated order, spins are parallel out to 3.02 Å, and opposed in all of the Cu–Cu pairs at 5.09 Å and in all at 5.92 Å. The real crystal's pattern can be another.", "It isn't an altermagnet, since a translation takes one spin's atoms to the other's, which makes the two spins' bands the same at every k-point. None of the orders that were searched is one."]}}